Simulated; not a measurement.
{"formula": "Zn2TeSe", "space_group": "P-4m2", "property": "point defect", "of": {"defect": "Se vacancy"}, "method": {"name": "DD-RSH-CAM supercell at one k-point, with the atoms held where r²SCAN+rVV10 left them after a search in PBEsol, and corrected for its size", "program": "VASP 6.6.1, with our DFT code for the band gap and the permittivities, and pydefect 0.10.1 for the correction", "known_error": "Seven anion vacancies' levels were 0.2 eV from measured ones on average."}, "notes": ["Charges from +2 to 0 were calculated, in a supercell of 48 atoms whose images lie 11.0 Å apart. There, at one mean-value k-point, away from Γ, VASP relaxed seven defect structures with PBEsol, and then, with r²SCAN+rVV10, the best at each charge that the defect held. A relaxation stops, often at its first step in the second functional, once it is predicted to gain under 4 meV more in the first or 8 meV in the second, and that gain is counted. One that runs out of steps may have up to 50 meV left. The size correction (after Kumagai and Oba) uses a static permittivity of 9.9 to 10.1 by axis.", "The remaining notes are on the crystal's structure and ground state.", "The gap in r²SCAN+rVV10 is typically 20 to 30% too narrow, by our tests.", "With spin–orbit coupling a gap in r²SCAN+rVV10 is usually too narrow, so it needn't be nearer the real one than the gap without."], "caution": "Some of these results are doubtful; see the notes after them.", "values": {"host_band_gap_eV": 2.43, "stable_charges": null, "transition_levels": [{"charges": "+2/0", "above_valence_band_eV": 1.22, "below_conduction_band_eV": 1.21}]}, "structure": {"cell": {"a": 4.152, "c": 5.847}, "sites": [["Zn", "2g", 0, 0.5, 0.2686], ["Te", "1a", 0, 0, 0], ["Se", "1c", 0.5, 0.5, 0.5]], "relaxed_in": "r²SCAN+rVV10", "starting_structure": "an ordered model of a disordered alloy, made by putting other elements into a structure from the Materials Project or the Crystallography Open Database and relaxing it with the learned potential PET-OMat"}, "ground_state": {"method": "r²SCAN+rVV10", "program": "our DFT code", "energy_above_hull_meV_per_atom": 25, "magnetic_order": "none"}, "repeats": [{"of": "the study of a defect in DD-RSH-CAM", "report": ["Where the record gives no value, any figure that this repeat has for it isn't a value either.", "Our DFT code repeated one DD-RSH-CAM run for each charge that counts, on the structure that was picked from VASP's runs, with its own PAW files. Counting from the valence-band top, it has (+2/0) at 1.15 eV (1.22 eV). VASP's values are in brackets. The gap, the step from the supercell's k-point to the true valence-band top and the permittivity weren't repeated. Our DFT code's orbitals weren't examined, so VASP's runs decide which states count.", "VASP finds no acceptor level, and the states that our DFT code repeated give none.", "The repeat doesn't remove any doubt that the notes give."], "run_times": {"this_calculation": ["Our DFT code, DD-RSH-CAM single point, 4 runs (1 k-point): from 4.1 min (47 atoms) to 8.8 min (47 atoms, spin-polarised, charged cell) on 16 vCPUs (AMD EPYC), summing to 21 min.", "pydefect, finite-size charge corrections, 2 runs: 2 s each on 4 vCPUs (Intel Xeon).", "Our DFT code, r²SCAN+rVV10 single point with band energies (4 atoms, 245 k-points, bands at 26 k-points): 8 s on 4 vCPUs (AMD EPYC).", "Together these used 5.7 vCPU-hours."]}}], "notes_on_the_results": {"notes": ["VASP then ran DD-RSH-CAM on three of the defect's structures and on the perfect cell, with the atoms held. Those are the states that were stable in r²SCAN or might become so, and the hybrid hasn't tested any other charge. The valence-band top is the perfect cell's highest level, moved by r²SCAN's step from its k-point to the true top, and the gap of 2.4 eV is DD-RSH-CAM's by our DFT code. These values leave out spin–orbit coupling, which narrows the ground state's gap by 0.23 eV. DD-RSH-CAM's share of exact exchange falls from 100% at short range to 14% at long range, which is the inverse of the crystal's electronic permittivity, and is half way between at 0.4 Å.", "The study in r²SCAN has these doubts. A separate search, for the crystal's doping limits, found this defect lower, with a formation energy at the valence-band top of 5.51 eV at a charge of −2. So which charges are stable isn't settled, nor is any level or energy that this undercuts. With the Fermi level at the conduction-band bottom, Te on Se's site and a distant vacancy of Te together cost 1.1 eV less, so there this vacancy may turn into such a pair. The hybrid ran only on its structures, so a level beside a charge of −2 isn't settled here either.", "As the Fermi level rises through the gap, the defect's charge seems to go from +2 to 0. (+2/0) lies 1.22 eV above the valence-band top and 1.21 eV below the conduction-band bottom. It takes more than one electron at once (negative U), and there the charge +1 lies 0.48 eV higher. No negative state was found to be stable in the gap.", "Counting from the valence-band top, the study from r²SCAN+rVV10's energies, in HSE06's gap of 2.0 eV, has (+2/0) at 0.93 eV. That puts (+2/0) 1.06 eV below HSE06's conduction-band bottom.", "At a charge of +2, its 4 nearest Zn (at first 2.48 Å away) move about 0.7 Å outwards. At a charge of 0, its 4 nearest Zn (at first 2.48 Å away) move by up to 0.6 Å outwards and 0.7 Å inwards.", "No run was made at a negative charge, since the search stops where PBEsol shows no level of the defect's own for more electrons, so such a state isn't ruled out.", "The remaining notes are on the crystal's structure and ground state.", "Another structure of this formula, one from Alexandria in space group I-42d, lies 11 meV per atom below the crystal."]}, "run_times": {"this_property": ["Our DFT code, r²SCAN DFPT permittivity and Born charges with their ground state (4 atoms, 216 k-points, 1,000-point k-mesh for the density and further k-points of its own for the field's response): 64 s on 4 vCPUs (AMD EPYC).", "Our DFT code, RPA@r²SCAN dielectric matrix at one q-point with its ground state (4 atoms, 4 k-points, 905 empty bands, 150 eV screening cutoff): 8 s on 16 vCPUs (AMD EPYC).", "Our DFT code, DD-RSH-CAM single point (4 atoms, 245 k-points): 20 s on 16 vCPUs (AMD EPYC).", "Our DFT code, DD-RSH-CAM's screened stand-in single point with band energies (4 atoms, 245 k-points, bands at 2 k-points): 50 s on 16 vCPUs (AMD EPYC).", "Our DFT code, r²SCAN single point, 2 runs (4 atoms): 8 s (96 k-points) and 14 s (392 k-points) on 4 vCPUs (Intel Xeon).", "Our DFT code, r²SCAN single point with band energies, 3 runs (4 atoms): from 7 s (96 k-points, bands at 3 k-points) to 19 s (96 k-points, bands at 78 k-points) on 4 vCPUs (Intel Xeon), summing to 35 s.", "Our DFT code, HSE06 single point with band energies (4 atoms, 108 k-points, bands at 1 k-point): 13 s on 16 vCPUs (AMD EPYC).", "Our DFT code, r²SCAN DFPT Γ-point phonons, permittivity and Born charges with their ground state (4 atoms, 150 k-points, 968-point k-mesh for the density and further k-points of its own for the field's response): 1.9 min on 4 vCPUs (Intel Xeon).", "pydefect, finite-size charge corrections, 8 runs: 2 to 3 s each on 4 vCPUs, summing to 19 s.", "Its runs, timed or not, include those on the perfect crystal, and the semilocal search for the defect's structures."]}}